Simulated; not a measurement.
{"formula": "DyHoGeCl2", "space_group": "P3m1", "property": "effective masses", "method": {"name": "r²SCAN+rVV10 without spin–orbit coupling or phonons, as the bare bands' conductivity masses, averaged over each edge's carriers at 300 K", "program": "Our DFT code and BoltzTraP2 26.3.1"}, "notes": ["A carrier's mass is the harmonic mean over directions.", "The distance to the next band is the least at one k-point, among the states within 0.1 eV of the edge.", "Real 4f levels, which are left out, can lie within the gap, and then take the place of a band edge.", "Spin–orbit coupling splits a degenerate valence top, and can make the holes' density-of-states mass lighter.", "The remaining notes are on the crystal's structure and ground state.", "Dy and Ho are calculated as trivalent, with their 4f electrons held in the core, so those moments and levels are left out. Their PAW files are pslibrary's, regenerated with an added f projector that was set by agreement with VASP.", "Dy is really divalent in salts such as its diiodide, but is held trivalent here. So this crystal may really lie above a mixture that holds Dy²⁺."], "caution": "Some of these results are doubtful; see the notes after them.", "values": {"electron_mass_mₑ": 0.28, "electron_masses_by_direction_mₑ": {"in the ab plane": 0.21, "along c": 0.95}, "electron_density_of_states_mass_mₑ": 0.98, "effective_density_of_conduction_states_at_300_K_per_cm3": 2.4e+19, "conduction_bottom_at": "M", "distance_to_the_next_conduction_band_eV": 2.45, "hole_mass_mₑ": 0.96, "hole_masses_by_direction_mₑ": {"in the ab plane": 0.65, "along c": 16}, "hole_density_of_states_mass_mₑ": 2.3, "effective_density_of_valence_states_at_300_K_per_cm3": 8.7e+19, "valence_top_at": "Γ", "distance_to_the_next_valence_band_eV": 0.0}, "structure": {"cell": {"a": 4.042, "c": 9.106}, "sites": [["Dy", "1a", 0, 0, 0], ["Ho", "1b", "1/3", "2/3", 0.3511], ["Ge", "1c", "2/3", "1/3", 0.1764], ["Cl", "1a", 0, 0, 0.5196], ["Cl", "1b", "1/3", "2/3", 0.8298]], "relaxed_in": "r²SCAN+rVV10", "starting_structure": "a calculated one from the Open Quantum Materials Database"}, "ground_state": {"method": "r²SCAN+rVV10", "program": "our DFT code", "energy_above_hull_meV_per_atom": 0, "magnetic_order_without_4f_moments": "none"}, "notes_on_the_results": {"notes": ["Two bands meet at the valence top, to within 5 meV.", "The gap of these bands, 0.16 eV, is well under HSE06's, 0.36, so a light band's mass is probably too light.", "The remaining notes are on the crystal's structure and ground state.", "In r²SCAN+rVV10, a gap as narrow as this crystal's is often half the real one, or less."], "on_the_method": {"known_error": "These bands' gap is far from HSE06's, which our tests don't cover, and a light band's mass can then be off by a factor of two or more."}}, "run_times": {"this_property": ["Our DFT code, r²SCAN+rVV10 single point with band energies, 2 runs (5 atoms, 243 k-points): 14 s (bands at 58 k-points) and 18 s (bands at 202 k-points) on 4 vCPUs (Intel Xeon).", "Our DFT code, r²SCAN+rVV10 single point with band energies, 3 runs (5 atoms, 243 k-points): from 7 s to 14 s (both of those: bands at 320 k-points) on 16 vCPUs (Intel Xeon), summing to 33 s.", "BoltzTraP2, band interpolation and Boltzmann transport (5 atoms, 3 bands, 467 irreducible k-points): 6 s on 4 vCPUs (AMD EPYC).", "Together these used 11 vCPU-minutes."]}}